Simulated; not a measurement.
{"formula": "MgSn(BO3)2", "space_group": "R-3", "property": "point defect", "of": {"defect": "Ho on Mg's site"}, "method": {"name": "HSE06 supercell at one k-point, with the atoms held where r²SCAN left them after a search in PBEsol, and corrected for its size, with the 4f electrons of Ho held in the core, as many as Ho³⁺ has", "program": "VASP 6.6.1, with our DFT code for the band gap and the permittivities, and pydefect 0.10.1 for the correction", "known_error": "This sort of defect wasn't checked systematically, but donors' levels deeper than 0.1 eV were 0.3 eV from measured ones on average, and anion vacancies' 0.5 eV; any level at which the 4f shell of Ho gains or loses an electron is missing, and so is any charge that needs one."}, "notes": ["Charges from +1 to −1 were calculated, in a supercell of 110 atoms whose images lie 10.3 Å apart. There, at one mean-value k-point, away from Γ, VASP relaxed ten defect structures with PBEsol, and then, with r²SCAN, the best at each charge that the defect held. A relaxation stops, often at its first step in the second functional, once it is predicted to gain under 4 meV more in the first or 8 meV in the second, and that gain is counted. One that runs out of steps may have up to 50 meV left. The size correction (after Kumagai and Oba) uses a static permittivity of 7.4 to 8.4 by axis.", "VASP then ran HSE06 on three of the defect's structures and on the perfect cell, with the atoms held. Those are the states that were stable in r²SCAN or might become so, and the hybrid hasn't tested any other charge. The valence-band top is the perfect cell's highest level, moved by r²SCAN's step from its k-point to the true top, and the gap of 5.8 eV is HSE06's by our DFT code. These values leave out spin–orbit coupling, which hardly changes the ground state's gap.", "The 4f electrons of Ho are held in the core, so any band edge, level or trapping that they would bring is left out.", "This Ho has its usual valence at a charge of +1, so at −1 the last electrons may be trapped on the host's atoms beside it. Only the nearest neighbours are listed, so longer bonds may be left out.", "The remaining notes are on the crystal's structure and ground state.", "The gap in r²SCAN is typically 20 to 30% too narrow, by our tests."], "caution": "Some of these results are doubtful; see the notes after them.", "values": {"host_band_gap_eV": 5.84, "stable_charges": null, "transition_levels": [{"charges": "+1/-1", "above_valence_band_eV": null, "below_conduction_band_eV": null}]}, "structure": {"cell": {"a": 4.715, "c": 14.937}, "sites": [["Mg", "3a", 0, 0, 0], ["Sn", "3b", 0, 0, 0.5], ["B", "6c", 0, 0, 0.248], ["O", "18f", 0.0024, 0.2932, 0.2485]], "relaxed_in": "r²SCAN", "starting_structure": "a calculated one from the Materials Project"}, "ground_state": {"method": "r²SCAN", "program": "our DFT code", "energy_above_hull_meV_per_atom": 0, "magnetic_order": "none"}, "notes_on_the_results": {"notes": ["As the Fermi level rises through the gap, the defect's charge seems to go from +1 to −1. (+1/−1) isn't settled: at a charge of 0, the study in r²SCAN, with self-interaction taken out, traps its electron, and the hybrid binds it less than that study does, and by under 0.6 eV if at all, on a structure from that study. Whatever that state's energy, the charges +1 and −1 cross 5.15 eV above the valence-band top and 0.69 eV below the conduction-band bottom, so the donor level is at least that deep. The charge of −1 may not be stable at all, since the state at a charge of 0 may lie lower.", "Counting from the valence-band top, the study from r²SCAN's energies, in the same gap, has (+1/0) at 4.72 eV; (0/−1) unsettled at 5.66 eV. That study's energy at a charge of 0 isn't plain r²SCAN's, whose self-interaction tends to spread a carrier. The trapped electron's energy is taken from its orbital, as calculated in the same structure without that carrier. Not all of that study's levels are settled.", "At a charge of +1, it has 6 O at 2.22 Å, where Mg had 6 O at 2.11 Å. At a charge of −1, it has 6 O at 2.10 to 2.32 Å, where Mg had 6 O at 2.11 Å, and lies 0.3 Å off the site, and one O atom has moved 0.7 Å off its site.", "With self-interaction taken out, the study in r²SCAN traps an electron 1.12 eV from the conduction-band bottom, at a charge of 0. Methods can differ by half an eV or more on such a carrier, even on one structure.", "These further numbers aren't settled. A state at a charge of 0 isn't counted, since a carrier is bound less than in r²SCAN with its self-interaction taken out. If it is counted, then by HSE06's own states, at +1, 0 and −1, the metastable (+1/0) lies 0.42 eV below the conduction-band bottom.", "HSE06 often makes so wide a gap too narrow, by a few tenths of an eV or, in the widest, by over 2 eV, so levels may lie further from one edge or both than is given, and one just inside the true gap may be missed."]}, "run_times": {"this_property": ["Our DFT code, r²SCAN single point (10 atoms, 100 k-points): 6 s on 4 vCPUs (AMD EPYC).", "Our DFT code, HSE06 single point with band energies (10 atoms, 4×4×4 k-mesh, bands at 1 k-point): 15 s on 16 vCPUs (AMD EPYC).", "Our DFT code, r²SCAN single point with band energies (10 atoms, 200 k-points, bands at 4 k-points): 8 s on 4 vCPUs (AMD EPYC).", "Our DFT code, r²SCAN DFPT Γ-point phonons, permittivity and Born charges with their ground state (10 atoms, 100 k-points, further k-points of its own for the field's response): 16 s on 16 vCPUs (AMD EPYC).", "pydefect, finite-size charge corrections, 14 runs: 2 to 4 s each on 4 vCPUs, summing to 36 s.", "Its runs, timed or not, include those on the perfect crystal, and the semilocal search for the defect's structures."]}}